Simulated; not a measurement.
{"formula": "MgZnSe2", "space_group": "Pmn2_1", "property": "point defect", "of": {"defect": "Li on Zn's site"}, "method": {"name": "r²SCAN+rVV10 supercell at one k-point, searched from several starting structures in PBEsol, corrected for its size, and set against HSE06's band edges", "program": "VASP 6.6.1, with our DFT code for the band edges and the permittivity, and pydefect 0.10.1 for the correction", "known_error": "Twenty-four acceptors' levels were 0.26 eV from measured ones on average, and mostly too deep, and localised holes were up to 0.8 eV too deep; formation energies were 0.5 eV off for Schottky and Frenkel pairs, nearly all in halides, and a like calculation of neutral oxygen vacancies was 0.8 eV off."}, "notes": ["Charges from +1 to −1 were calculated, in a supercell of 48 atoms whose images lie 10.0 Å apart. There, at one mean-value k-point, away from Γ, VASP relaxed ten defect structures with PBEsol, and then, with r²SCAN+rVV10, the best at each charge that the defect held. A relaxation stops, often at its first step in the second functional, once it is predicted to gain under 4 meV more in the first or 8 meV in the second, and that gain is counted. One that runs out of steps may have up to 50 meV left. The size correction (after Kumagai and Oba) uses a static permittivity of 7.8 to 8.0 by axis.", "The remaining notes are on the crystal's structure and ground state.", "The gap in r²SCAN+rVV10 is typically 20 to 30% too narrow, by our tests."], "caution": "Some of these results are doubtful; see the notes after them.", "structure": {"cell": {"a": 4.08, "b": 8.203, "c": 5.783}, "sites": [["Mg", "2a", 0, 0.1315, 0], ["Zn", "2a", 0, 0.6188, 0.004], ["Se", "2a", 0, 0.3832, 0.264], ["Se", "2a", 0, 0.8679, 0.2374]], "relaxed_in": "r²SCAN+rVV10", "starting_structure": "a calculated one from the Alexandria database"}, "values": {"host_band_gap_eV": 2.98, "stable_charges": [0, -1], "further_charges_may_be_stable": true, "transition_levels": [{"charges": "0/-1", "above_valence_band_eV": 0.59, "below_conduction_band_eV": 2.39, "kind": "hole localised at the defect"}], "formation_energy_with_fermi_level_at_valence_band_top_eV": {"+1": 1.59, "0": 1.02, "-1": 1.61}, "formation_energy_with_fermi_level_in_mid_gap_eV": 0.12, "growth_for_these_energies": {"favours_the_defect": "most", "chemical_potentials_from_elements_at_0_K_eV": {"Li": -2.1, "Zn": -1.59}, "in_equilibrium_with": ["the phases into which the crystal would decompose, in its place", "solid MgSe from the Materials Project", "solid ZnSe from the Materials Project", "solid Li₂Se from the Materials Project", "solid MgSe₂ from the Materials Project"]}, "unpaired_electrons": {"0": 1, "-1": 0}, "capture_of_a_carrier": {"charge_before": 0, "captures": "electron", "zero_phonon_line_eV": 2.39, "relaxation_energy_eV": 0.52, "mean_phonon_energy_meV": 27, "huang_rhys_factor": 19.4, "classical_barrier_to_nonradiative_capture_eV": 1.68, "emission_peak_if_radiative_eV": 1.87, "emission_width_at_300_K_eV": 0.4}}, "ground_state": {"method": "r²SCAN+rVV10", "program": "our DFT code", "energy_above_hull_meV_per_atom": 25, "magnetic_order": "none"}, "notes_on_the_results": {"notes": ["Aligned by the mean electrostatic potential, HSE06's valence-band top lies 0.34 eV below r²SCAN+rVV10's, and its conduction-band bottom 0.16 eV above r²SCAN+rVV10's, whose gap is 2.48 eV with the supercell's settings. Unless it is said below, a deep level stays put while those edges move, so its depth changes by that edge's shift.", "At the level (0/−1) the hole is localised on a single Se (one with 1 Li, 1 Mg and 2 Zn neighbours). Its energy is taken from the orbital that it empties, in the distorted cell with that orbital filled, since r²SCAN would spread it out, and moves with the valence-band top from r²SCAN to HSE06. It isn't known whether the defect can turn positive, since no starting structure put a second hole into the first one's distortion.", "At a charge of −1, it has 4 Se at 2.47 to 2.51 Å, where Zn had 4 Se at 2.46 Å. At a charge of 0 the defect has the localised hole. 62% of its orbital is on one Se, with 16% in all on two more Se nearby. The first Se's 2 bonds to Zn, of 2.43 Å, lengthen by 0.07 Å, its bond to Li, of 2.47 Å, lengthens by 0.40 Å, and its bond to Mg, of 2.53 Å, lengthens by 0.09 Å. The Se moves 0.30 Å relative to those neighbours.", "At a charge of +1 it or the atoms near it can rearrange, but the best such structure that was found misses being stable by 0.57 eV where it comes nearest: it has 4 Se at 2.38 to 2.56 Å, where Zn had 4 Se at 2.46 Å, and lies 0.6 Å off the site, and one Se atom has moved 1.0 Å off its site, and two Se have formed a bond of 2.43 Å.", "These energies put the crystal 25 meV per atom above its competing phases of other formulas, which is within the functional's error, so it is taken as level with them, which narrows the chemical potentials' range or fixes them.", "At a charge of 0 the defect can capture an electron from the conduction-band bottom, which frees 2.39 eV. The atoms then move, by 3.5 amu^½ Å in mass-weighted distance, and give 0.52 eV to phonons, so the emission peaks at 1.87 eV. Of that relaxation, 0.12 eV is the correction for the cell's size, mostly for the ions' polarisation beyond it. The motion and its forces are only those within the cell. By the forces that set off that motion, the phonons' mean energy is 27 meV, and so the Huang–Rhys factor is 19. That makes the band 0.28 eV wide at half its height in the cold, and 0.40 eV at 300 K. The two states' parabolas cross 1.7 eV up, which is the classical barrier to capture without light. Any error in HSE06's gap passes into these energies. Stiff modes rule the phonons' mean energy, so the Huang–Rhys factor is a lower bound. In our tests in GaN, this method's emission peaks were 0.15 to 0.9 eV too low.", "With the Fermi level less than 1.37 eV below the conduction-band bottom its energy is below zero, so it would form until it had pushed the Fermi level back.", "Only the nearest neighbours are listed, so longer bonds may be left out. HSE06 often makes so wide a gap too narrow, by a few tenths of an eV or, in the widest, by over 2 eV, so levels may lie further from one edge or both than is given, and one just inside the true gap may be missed. The edges' error also passes into the formation energies of charged states, and of those with a shallow or localised carrier.", "Another form of this crystal is 1 meV per atom lower, so this one may be unstable to a distortion that this supercell can't hold."]}, "run_times": {"this_property": ["Our DFT code, r²SCAN single point, 2 runs (8 atoms): 10 s (48 k-points) and 13 s (210 k-points) on 4 vCPUs.", "Our DFT code, r²SCAN single point with band energies, 3 runs (8 atoms): from 6 s (48 k-points, bands at 4 k-points) to 13 s (48 k-points, bands at 87 k-points) on 4 vCPUs (AMD EPYC), summing to 26 s.", "Our DFT code, HSE06 single point (8 atoms, 64 k-points): 44 s on 16 vCPUs (Intel Xeon).", "Our DFT code, r²SCAN DFPT Γ-point phonons, permittivity and Born charges with their ground state (8 atoms, 80 k-points, 350-point k-mesh for the density and further k-points of its own for the field's response): 2.2 min on 4 vCPUs (AMD EPYC 9R45).", "pydefect, finite-size charge corrections, 13 runs: 2 to 4 s each on 4 vCPUs (AMD EPYC), summing to 34 s.", "Its runs, timed or not, include those on the perfect crystal, and any on an element, but not those behind its hull of competing phases."]}}